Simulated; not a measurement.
{"formula": "CoTiO3", "space_group": "R-3", "property": "the gap and the moments in a hybrid functional", "method": {"name": "a hybrid functional, starting from the crystal as relaxed in r²SCAN+U (U = 2.3 eV on Co and 1.4 eV on Ti)", "program": "dft", "settings": {"hybrid": "r2SCAN0"}, "run_in": "r²SCAN0", "as_run": ["The DFT code calculated the crystal as relaxed in r²SCAN+U, with no atom moved and in its magnetic order, in r²SCAN0, which has 25% exact exchange at every range, with the rest of exchange and correlation from r²SCAN."], "in_general": "Bands and any moments are made self-consistent in the hybrid from the ground state's magnetic order, with atoms held and without spin–orbit coupling. The less a crystal screens, the more exact exchange it needs. In our tests against 125 nonmagnetic solids' measured gaps, HSE06 was mostly nearer where PBE0 gave under 5 eV, which averaged 0.5 too wide. PBE0 was nearer above. Beyond 6.5 eV both fell short. The DFT code gives the levels and the moments, and our own scripts find the band edges among them."}, "notes": ["The DFT code calculated the crystal as relaxed in r²SCAN+U, with no atom moved and in its magnetic order, in r²SCAN0, which has 25% exact exchange at every range, with the rest of exchange and correlation from r²SCAN."], "structure": {"cell": {"a": 5.08, "c": 13.897}, "sites": [["Co", "6c", 0, 0, 0.1432], ["Ti", "6c", 0, 0, 0.3546], ["O", "18f", 0.0183, 0.3719, 0.9208]], "relaxed_in": "r²SCAN+U (U = 2.3 eV on Co and 1.4 eV on Ti)", "starting_structure": "a measured one from the Crystallography Open Database"}, "values": {"band_gap_by_r²SCAN0_in_eV": 4.83}, "notes_on_the_results": {"notes": ["Band gap (r²SCAN0): 4.83 eV, indirect. The least direct gap is 4.86 eV. That is in the zone of the magnetic cell, which is twice as large as the crystal's primitive cell and folds its bands. r²SCAN+U's own gap is 2.88 eV, and its least direct gap is 2.90 eV.", "Moments in r²SCAN0: Co 2.64 (2.59 before) μB, with a net moment of 0.00 μB per formula unit."]}, "run_times": {"this_calculation": ["r²SCAN0 single point (20 atoms, 32 k-points, spin-polarised): 76 s on 16 vCPUs (AMD EPYC)."]}}